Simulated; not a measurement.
{"formula": "Al4Sb3As", "space_group": "P-43m", "property": "Seebeck coefficient against doping and temperature", "of": {"carriers": "holes"}, "method": {"name": "Boltzmann equation at a constant relaxation time, on r²SCAN's bands with spin–orbit coupling and without rVV10", "program": "The DFT code and BoltzTraP2 26.3.1", "known_error": "In our tests on 18 doped crystals with gaps under 1 eV in r²SCAN, it missed 76 measured coefficients by 24 μV/K in the median, and nine in ten by under 100."}, "notes": ["BoltzTraP2 interpolated the bands from 97 k-points that symmetry leaves distinct, and misses further points near the edges by about 1 meV.", "Each mass is that of one parabolic band with as many holes and the same conductivity or Seebeck coefficient.", "While one sign of carrier conducts, the coefficient depends on how the relaxation time changes with energy, and not on its length. The second set of values has scattering in proportion to the density of states, which in doped crystals missed measurements by more, nearly always falling short, and sometimes had the wrong sign.", "Doping only moves the Fermi level in the static crystal's bands, which is crude at 10²¹ per cm³. Phonon drag and polarons are left out, and whether the crystal can be so doped or so heated isn't calculated.", "The remaining notes are on the crystal's structure and ground state.", "Without spin–orbit coupling, a narrow gap in r²SCAN+rVV10 of a compound of Sb, Te, Hg or Tl can be too wide as well as too narrow.", "With spin–orbit coupling a gap in r²SCAN+rVV10 is usually too narrow, so it needn't be nearer the real one than the gap without."], "caution": "Some of these results are doubtful; see the notes after them.", "values": {"net_doping_per_cm3": [1e+18, 1e+19, 1e+20, 1e+21], "seebeck_coefficient_microvolt_per_K": {"300 K": [443, 250, 97, 33], "600 K": [546, 350, 173, 67], "900 K": [599, 417, 231, 99]}, "seebeck_coefficient_with_scattering_by_density_of_states_microvolt_per_K": {"300 K": [383, 194, 53, 7], "600 K": [477, 282, 109, 19], "900 K": [474, 338, 154, 34]}, "conductivity_over_relaxation_time_1e18_per_ohm_m_s": {"300 K": [0.067, 0.66, 6.0, 46], "600 K": [0.06, 0.6, 5.7, 45], "900 K": [0.056, 0.55, 5.3, 44]}, "undoped_seebeck_coefficient_microvolt_per_K": {"600 K": -287, "900 K": -182}, "undoped_seebeck_coefficient_with_scattering_by_density_of_states_microvolt_per_K": {"600 K": -742, "900 K": -471}, "undoped_conductivity_over_relaxation_time_1e18_per_ohm_m_s": {"600 K": 0.00023, "900 K": 0.011}, "undoped_carriers_of_each_sign_per_cm3": {"600 K": 1300000000000000.0, "900 K": 7.3e+16}, "fermi_level_below_the_valence_band_top_eV": {"300 K": [-0.07, 0.0, 0.1, 0.38], "600 K": [-0.19, -0.07, 0.08, 0.37], "900 K": [-0.35, -0.17, 0.03, 0.35]}, "conductivity_mass_in_electron_masses": {"300 K": [0.42, 0.43, 0.47, 0.61], "600 K": [0.47, 0.47, 0.5, 0.63], "900 K": [0.51, 0.51, 0.53, 0.64]}, "seebeck_mass_in_electron_masses": {"300 K": [0.67, 0.68, 0.74, 1.1], "600 K": [0.75, 0.76, 0.81, 1.1], "900 K": [0.85, 0.85, 0.9, 1.2]}, "highest_power_factor_over_relaxation_time_1e10_W_per_m_K2_s": {"300 K": 5.7, "600 K": 20, "900 K": 43}, "doping_at_that_power_factor_per_cm3": {"300 K": 6e+19, "600 K": 1e+21, "900 K": 1e+21}, "seebeck_coefficient_at_that_power_factor_microvolt_per_K": {"300 K": 120, "600 K": 67, "900 K": 99}, "with_a_coefficient_of_at_least_100_microvolt_per_K": {"highest_power_factor_over_relaxation_time_1e10_W_per_m_K2_s": {"600 K": 20, "900 K": 43}, "doping_at_that_power_factor_per_cm3": {"600 K": 4e+20, "900 K": 1e+21}, "seebeck_coefficient_at_that_power_factor_microvolt_per_K": {"600 K": 100, "900 K": 101}}, "gap_of_these_bands_eV": 0.99}, "structure": {"cell": {"a": 6.035}, "sites": [["Al", "4e", 0.2402, 0.2402, 0.2402], ["Sb", "3c", 0, 0.5, 0.5], ["As", "1a", 0, 0, 0]], "relaxed_in": "r²SCAN+rVV10", "starting_structure": "an ordered model of a disordered alloy, made by putting other elements into a structure from the Materials Project or the Crystallography Open Database and relaxing it with the learned potential PET-OMat"}, "ground_state": {"method": "r²SCAN+rVV10", "program": "dft", "energy_above_hull_meV_per_atom": 25, "magnetic_order": "none"}, "notes_on_the_results": {"notes": ["The undoped crystal's own electrons and holes change the coefficient by 10 μV/K or more up to 10¹⁸ per cm³ at 900 K, and the second set's often at heavier doping and lower temperature too. Those values hang on the gap, and on giving electrons and holes the same relaxation time. r²SCAN usually makes a gap too narrow. HSE06 gives these bands a gap of 1.23 eV.", "The bands have a gap of 0.99 eV, against a gap of 1.17 eV without spin–orbit coupling.", "Within 0.3 eV of their top, the valence bands have maxima at Γ (one valley, shared by 2 bands).", "The undoped values hang on the gap, and the coefficient above all on the assumption that electrons and holes have the same relaxation time. At 600 and 900 K they hold only for a perfect crystal, since a real one's defects can outnumber so few carriers. At 300 K the gap is too wide for the sums to give them.", "The highest power factor is sought among the dopings of 10¹⁷ to 10²¹ per cm³ that give the coefficient the carriers' own sign, and leave the Fermi level within 0.5 eV of the gap. At 600 and 900 K it is still rising at one of those limits. At 600 and 900 K its coefficient is under 100 μV/K in size, so the carriers' own conduction of heat would leave a poor thermoelectric."]}, "run_times": {"this_property": ["r²SCAN single point, 2 runs (8 atoms): 6 s (54 k-points) and 7 s (256 k-points) on 4 vCPUs (AMD EPYC).", "r²SCAN single point with band energies, 2 runs (8 atoms, 54 k-points): 5 s (bands at 4 k-points) and 6 s (bands at 19 k-points) on 4 vCPUs (AMD EPYC).", "r²SCAN+SOC single point with band energies, 3 runs (8 atoms, 54 k-points): from 10 s (bands at 19 k-points) to 18 s (bands at 51 k-points) on 16 vCPUs, summing to 42 s.", "r²SCAN+SOC single point with band energies (8 atoms, 54 k-points, bands at 2 k-points): 9 s on 4 vCPUs (AMD EPYC).", "BoltzTraP2, band interpolation and Boltzmann transport (8 atoms, 22 bands, 97 irreducible k-points): 9 s on 4 vCPUs (Intel Xeon).", "BoltzTraP2, band interpolation and search for valleys (8 atoms, 22 bands, 97 irreducible k-points): 6 s on 4 vCPUs (Intel Xeon).", "Together these used 14 vCPU-minutes."]}}